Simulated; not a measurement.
{"formula": "Zr8FeRh3", "space_group": "C222", "property": "plasma frequency and Fermi velocity", "method": {"name": "r²SCAN", "program": "The DFT code and BoltzTraP2 26.3.1", "known_error": "In our tests on 28 metals, its plasma frequencies missed the measured ones by 13% in the median and were mostly too high, most of all in the magnets Fe and FeSn, at 1.7 and 2.6 times the measured."}, "notes": ["BoltzTraP2 interpolated the bands from 1027 irreducible k-points. The sums over the Fermi surface are at 300 K, without spin–orbit coupling. The plasma frequency is Drude's, unscreened. All electrons are taken to have one mean free path λ, which isn't calculated. Correlations that make electrons heavier are left out.", "These are the figures of the magnetic order that is given, and can change much with that order.", "The remaining notes are on the crystal's structure and ground state.", "r²SCAN puts the magnetic metals Cr, Fe and Co too low in energy beside many of their compounds, so one that has been made can seem unstable, most of all where that element is among its competing phases.", "r²SCAN can give a metal moments that are too large, or that the real one lacks, and can choose the wrong order."], "caution": "The crystal's structure or ground state is in some doubt; see the notes after the results.", "values": {"plasma_frequency_eV": 2.67, "rms_fermi_velocity_1e5_m_per_s": 2.15, "resistivity_times_mean_free_path_1e-16_ohm_m2": 16.6, "lowest_plasma_frequency_eV": 2.48, "highest_plasma_frequency_eV": 2.8, "resistivity_times_mean_free_path_along_best_axis_1e-16_ohm_m2": 15.4, "resistivity_times_mean_free_path_along_worst_axis_1e-16_ohm_m2": 18.5, "spin_polarisation_of_current_percent": 20}, "structure": {"cell": {"a": 5.547, "b": 9.161, "c": 9.299}, "sites": [["Zr", "4k", 0.25, 0.25, 0.0867], ["Zr", "4k", 0.25, 0.25, 0.4147], ["Zr", "8l", 0.249, 0.0826, 0.7507], ["Fe", "2a", 0, 0, 0], ["Rh", "2b", 0, 0.5, 0], ["Rh", "2c", 0.5, 0, 0.5], ["Rh", "2d", 0, 0, 0.5]], "relaxed_in": "r²SCAN", "starting_structure": "a calculated one, made by putting other elements into a structure from the Materials Project or the Crystallography Open Database and relaxing it with the learned potential PET-OMat"}, "ground_state": {"method": "r²SCAN", "program": "dft", "energy_above_hull_meV_per_atom": 37, "magnetic_order": "ferromagnetic", "kind_of_order_is_decided_in_this_method": false}, "notes_on_the_results": {"notes": ["The plasma frequency is 2.80 eV along a, 2.71 along b and 2.48 along c, with a root mean square of 2.67.", "The resistivity times λ is 15.4 × 10⁻¹⁶ Ω m² along b, 16.1 along a and 18.5 along c, with a harmonic mean of 16.6.", "The mean plasma frequency is 2.07 eV for the majority spin and 1.68 eV for the minority spin, which add in squares. In these sums the two spins have 0.57 and 0.59 states per eV and atom, with root-mean-square velocities of 2.37 and 1.90 × 10⁵ m/s. With one relaxation time, the current's spin polarisation is 20%, in favour of the majority spin.", "The remaining notes are on the crystal's structure and ground state.", "The magnetic order is undecided, since the lowest states are too close to rank with confidence."]}, "run_times": {"this_property": ["r²SCAN single point with band energies, 8 runs (12 atoms, 384 k-points, spin-polarised): from 62 s (bands at 154 k-points) to 2.0 min (bands at 514 k-points) on 16 vCPUs (AMD EPYC), summing to 13 min.", "BoltzTraP2, band interpolation and Boltzmann transport, 4 runs (12 atoms): from 6 s (19 bands, 72 irreducible k-points) to 17 s (22 bands, 1,027 irreducible k-points) on 4 vCPUs (AMD EPYC), summing to 38 s.", "Together these used 3.4 vCPU-hours."]}}